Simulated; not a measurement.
{"formula": "Ni12InSn3", "space_group": "P4/mmm", "property": "relaxed structure and formation energy", "method": {"name": "r²SCAN", "program": "dft", "known_error": "On magnetic metals in our tests, it missed measured formation enthalpies by 0.08 eV per atom and volumes by 2% on average. Its competing phases and elements may have used any of our builds. Put on one zero, their energies agreed within 0.13 meV per atom in nine of ten, but about one magnetic run in fifty ended in another state."}, "notes": ["A learned potential took the relaxation's first steps, and DFT finished it. No distortion of lower symmetry was looked for, except any that an order of spins or orbitals brings, so the crystal may be unstable against one.", "The values with spin–orbit coupling rest on a further run, with no atom moved and the spins started along c. All the others leave it out.", "The hull is built from a list of measured and predicted phases of these elements, in the same method. Most of those were relaxed by a learned potential and then loosely by DFT, which in a few left the potential's cell as it was.", "In our tests the cohesive energies of 22 transition metals missed by 0.4 eV per atom on average, and a compound carries its elements' errors in proportion.", "The states at the Fermi level are averaged over about 0.1 eV.", "A label such as Ni1 counts that element's sites, in the structure's order.", "Our list of phases has no other structure of this formula, so none was compared.", "r²SCAN puts grey tin, the reference for Sn, about 0.1 eV per atom too far below white tin, the metal (against the real difference in Mehl et al., arXiv:2010.07168). So a metal's formation energy can be about 0.1 eV too high for each Sn atom, as our fit to measured intermetallics also finds, with a wide scatter. That changes its energy above the hull only where elemental Sn is a competing phase."], "caution": "Some of these results are doubtful; see the notes after them.", "structure": {"cell": {"a": 3.691, "c": 14.758}, "sites": [["Ni", "1a", 0, 0, 0], ["Ni", "1b", 0, 0, 0.5], ["Ni", "2g", 0, 0, 0.251], ["Ni", "4i", 0, 0.5, 0.1258], ["Ni", "4i", 0, 0.5, 0.3751], ["In", "1c", 0.5, 0.5, 0], ["Sn", "1d", 0.5, 0.5, 0.5], ["Sn", "2h", 0.5, 0.5, 0.2499]], "relaxed_in": "r²SCAN", "before_relaxation": {"source": "a calculated one from the Alexandria database", "space_group": "P4/mmm", "cell": {"a": 3.732, "c": 14.959}, "sites": [["Ni", "1a", 0, 0, 0], ["Ni", "1b", 0, 0, 0.5], ["Ni", "2g", 0, 0, 0.2514], ["Ni", "4i", 0, 0.5, 0.1264], ["Ni", "4i", 0, 0.5, 0.3752], ["In", "1c", 0.5, 0.5, 0], ["Sn", "1d", 0.5, 0.5, 0.5], ["Sn", "2h", 0.5, 0.5, 0.2498]]}}, "values": {"formation_energy_eV_per_atom": -0.106, "energy_above_hull_meV_per_atom": 23, "cohesive_energy_eV_per_atom": 4.36, "band_gap_eV": 0.0, "states_at_fermi_level_per_eV_per_atom": 0.63, "unenhanced_sommerfeld_coefficient_mJ_per_K2_per_mol_of_atoms": 1.47, "density_g_per_cm3": 9.7, "volume_Å3_per_atom": 12.57, "magnetic_order": "ferromagnetic", "kind_of_order_is_decided_in_this_method": false, "net_moment_μB_per_formula_unit": 1.47, "formation_energy_with_spin_orbit_eV_per_atom": -0.106, "band_gap_with_spin_orbit_eV": 0.0, "states_at_fermi_level_with_spin_orbit_per_eV_per_atom": 0.62, "dimensions_of_bonding": 3, "is_polar": false, "nearest_neighbours_Å": {"Ni–Ni": 2.6, "Ni–Sn": 2.6, "Ni–In": 2.61}, "neighbours": {"Ni1": "4 In at 2.61 Å and 8 Ni at 2.62 Å [cuboctahedron]", "Ni2, Ni3 and Ni5": "8 Ni at 2.60 to 2.61 Å and 4 Sn at 2.61 Å [cuboctahedron]", "Ni4": "2 Sn at 2.60 Å, 8 Ni (6 at 2.61 and 2 at 2.62 Å) and 2 In at 2.62 Å [cuboctahedron]", "In": "12 Ni (4 at 2.61 and 8 at 2.62 Å) [cuboctahedron]", "Sn1 and Sn2": "12 Ni at 2.60 to 2.61 Å [cuboctahedron]"}, "shortest_distances_of_other_pairs_Å": {"In–Sn": 3.69, "Sn–Sn": 3.69, "In–In": 3.69}, "lowest_mixture_of_other_formulas": [{"formula": "Ni3Sn2", "space_group": "Pnma", "share_of_atoms": 0.469, "formation_energy_eV_per_atom": -0.215, "structure_is_from": "the Materials Project"}, {"formula": "Ni", "share_of_atoms": 0.406}, {"formula": "NiIn", "space_group": "P6/mmm", "share_of_atoms": 0.125, "formation_energy_eV_per_atom": -0.222, "structure_is_from": "the Materials Project"}], "energy_above_that_mixture_meV_per_atom": 23}, "notes_on_the_results": {"notes": ["The formation energy is relative to ferromagnetic fcc Ni, tetragonal In and grey Sn.", "The relaxed crystal is itself among the listed phases, one from Alexandria.", "The magnetic order is undecided, since the lowest states are too close to rank with confidence. DFT often gives a metal weak moments that the real one lacks, so this one's may not be real."]}, "run_times": {"relaxation_and_ground_state": ["The learned potential PET-OMat, first guess at the structure, which DFT may not use (16 atoms): 7 s on 4 vCPUs (AMD EPYC).", "r²SCAN single point, 2 runs (16 atoms): 17 s (256 k-points, light settings) and 34 s (50 k-points, spin-polarised) on 4 vCPUs (Intel Xeon).", "r²SCAN single point, 14 runs (spin-polarised): from 13 s (16 atoms, 256 k-points, light settings) to 4.1 min (32 atoms, 648 k-points) on 16 vCPUs, summing to 15 min.", "r²SCAN relaxation (16 atoms, 196 k-points, spin-polarised, 4 steps): 30 s on 16 vCPUs (Intel Xeon).", "r²SCAN single point, 2 runs (32 atoms, 128 k-points, spin-polarised, light settings): 8.0 to 13 min each on 16 vCPUs (Intel Xeon).", "r²SCAN single point with band energies (16 atoms, 1,296 k-points, bands at 123 k-points, spin-polarised): 54 s on 16 vCPUs (AMD EPYC).", "r²SCAN single point with density of states (16 atoms, 98 k-points, 784-point k-mesh for the density of states, spin-polarised): 23 s on 16 vCPUs (AMD EPYC).", "r²SCAN+SOC single point with density of states (16 atoms, 98 k-points, 784-point k-mesh for the density of states): 2.4 min on 16 vCPUs (Intel Xeon).", "Together these used 11 vCPU-hours."]}}